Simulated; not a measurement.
{"formula": "RbClO4", "space_group": "Pnma", "property": "elastic stiffness", "method": {"name": "r²SCAN, from the stresses under strains of about 1% with the atoms relaxed, at 0 K", "program": "dft", "known_error": "In our tests of r²SCAN on semiconductors and insulators without moments, the bulk modulus was typically 6% from the measured one (167 crystals), and the shear modulus 4%, mostly too high (57)."}, "notes": ["The constants are the independent ones, in Voigt's notation, with x along a and y in the plane of a and b.", "The first three moduli are a polycrystal's, as Hill's means of Reuss's and Voigt's bounds, and they give the sound speeds and the Debye temperature. The hydrostatic bulk modulus is a single crystal's, in the limit of zero pressure. The minimum conductivity is Cahill's estimate of what vibrations alone would carry in the same solid fully disordered, at high temperature, and isn't the crystal's.", "An elastically stable crystal can still have unstable vibrations.", "The remaining notes are on the crystal's structure and ground state.", "The gap in r²SCAN is typically 20 to 30% too narrow, by our tests."], "structure": {"cell": {"a": 9.263, "b": 5.772, "c": 7.482}, "sites": [["Rb", "4c", 0.182, 0.25, 0.1608], ["Cl", "4c", 0.0685, 0.25, 0.6901], ["O", "4c", 0.1859, 0.25, 0.5623], ["O", "4c", 0.4312, 0.25, 0.9005], ["O", "8d", 0.0799, 0.0455, 0.8028]], "relaxed_in": "r²SCAN", "starting_structure": "a measured one from the Crystallography Open Database"}, "values": {"bulk_modulus_GPa": 18.5, "shear_modulus_GPa": 7.0, "young_modulus_GPa": 18.6, "poisson_ratio": 0.33, "elastically_stable": true, "elastic_constants_GPa": {"C11": 28.5, "C12": 19.3, "C13": 8.7, "C22": 27.0, "C23": 9.5, "C33": 35.8, "C44": 3.3, "C55": 8.7, "C66": 10.0}, "density_g_per_cm3": 3.07, "hydrostatic_bulk_modulus_GPa": 18.5, "bulk_modulus_bounds_GPa": [18.5, 18.5], "shear_modulus_bounds_GPa": [6.0, 8.0], "universal_anisotropy_index": 1.7, "bulk_over_shear_modulus": 2.64, "young_moduli_along_x_y_z_GPa": [14.6, 13.5, 32.2], "linear_compressibilities_along_x_y_z_per_TPa": [16.9, 18.3, 19.0], "longitudinal_sound_speed_km_per_s": 3.01, "transverse_sound_speed_km_per_s": 1.51, "mean_sound_speed_km_per_s": 1.69, "debye_temperature_K": 197, "minimum_lattice_thermal_conductivity_W_per_m_K": 0.51}, "measured": ["Measured: bulk modulus 17.1 GPa.", "Measured: density 3.014 g/cm³ (orthorhombic, single crystal).", "Measured: density 3.04 g/cm³ (298 K).", "Measured: density 3.01 g/cm³."], "ground_state": {"method": "r²SCAN", "program": "dft", "energy_above_hull_meV_per_atom": 19, "magnetic_order": "none"}, "run_times": {"this_property": ["r²SCAN relaxation in a fixed cell for the elastic constants, 7 runs (24 atoms, 54 k-points): from 8 s (2 steps) to 23 s (6 steps) on 16 vCPUs (AMD EPYC), summing to 2.0 min."]}}